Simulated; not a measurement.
{"formula": "C9H6N3O7Tb", "space_group": "P-1", "property": "orbital make-up of the electronic states", "method": {"name": "r²SCAN+rVV10, with Löwdin's projections of the states", "program": "our DFT code", "known_error": "In our tests on 61 crystals, our DFT code and VASP agreed within 0.05 eV on a centre and 1 point on a share nine times in ten, but another choice of orbitals often changes a share by 10 to 60% of itself, and typically moves a centre by 0.1 eV, or by 0.3 for an early metal's d and 0.7 for a metal's p."}, "notes": ["Our DFT code projects the states on free atoms' orbitals, made orthogonal by Löwdin's method, and our own script averages over energy, so counts and shares are approximate.", "A shell's centre is the mean energy of the middle 80% of its filled states, over all its element's atoms, and its marks are the means around their 10% and 90% points. Its count includes its share of the bonds, so a formally empty shell has one too.", "What a shell has below the lowest energy that is counted, as in the 2s bands of N, O and F, is left out, so its count can be short.", "Energies are from the valence-band top, and states are counted down to −12 eV. A shell may have gaps between its marks, so its centre is a mean and needn't be a level. Weight in a distant band can pull a mark far out, and the centre too.", "The shares of the highest filled and the lowest empty state are means over any states that are degenerate with them. Those within 0.3 eV can differ, since a flatter band nearby can outweigh that state.", "The rest of the states lies in shells that aren't named, such as most elements' outer s, or in no orbital, as between the atoms. Most metals' empty p shells aren't projected on, so their neighbours' counts and shares take in part of that weight.", "The d shell of Tb is wide enough to take in part of the neighbours' states, so its weight in the filled states can be too high.", "The remaining notes are on the crystal's structure and ground state.", "Tb is calculated as trivalent, with its 4f electrons held in the core, so their moment and levels are left out. Its PAW file is pslibrary's, regenerated with an added f projector that was set by agreement with VASP.", "Tb's filled 4f level can really lie above the anions' bands, and narrow the gap greatly.", "The gap in r²SCAN+rVV10 is usually too narrow, unless a real 4f level lies inside it."], "structure": {"cell": {"a": 7.009, "b": 7.76, "c": 10.14, "alpha": 92.12, "beta": 101.21, "gamma": 102.65}, "sites": [["Tb", "2i", 0.2145, 0.2069, 0.0776], ["C", "2i", 0.0549, 0.88, 0.2362], ["C", "2i", 0.0913, 0.5503, 0.9733], ["C", "2i", 0.1511, 0.752, 0.4905], ["C", "2i", 0.167, 0.0034, 0.35], ["C", "2i", 0.2112, 0.9411, 0.4773], ["C", "2i", 0.3051, 0.063, 0.588], ["C", "2i", 0.3125, 0.2901, 0.4347], ["C", "2i", 0.353, 0.2406, 0.5667], ["C", "2i", 0.4985, 0.0482, 0.9347], ["O", "2i", 0.008, 0.9407, 0.1193], ["O", "2i", 0.0716, 0.6833, 0.9107], ["O", "2i", 0.1841, 0.6807, 0.5989], ["O", "2i", 0.2459, 0.4896, 0.9978], ["O", "2i", 0.4058, 0.1694, 0.9209], ["O", "2i", 0.4119, 0.0043, 0.1488], ["O", "2i", 0.4719, 0.6094, 0.8071], ["N", "2i", -0.0003, 0.7109, 0.2504], ["N", "2i", 0.052, 0.6542, 0.3745], ["N", "2i", 0.2225, 0.1758, 0.3282], ["H", "2i", -0.0139, 0.523, 0.3805], ["H", "2i", 0.339, 0.0183, 0.6877], ["H", "2i", 0.3536, 0.4279, 0.4136], ["H", "2i", 0.3783, 0.6591, 0.7439], ["H", "2i", 0.3953, 0.5547, 0.8726], ["H", "2i", 0.4194, 0.3396, 0.651]], "relaxed_in": "r²SCAN+rVV10", "starting_structure": "a measured one from the Crystallography Open Database"}, "values": {"filled_shells": {"Tb 5d": {"electrons_per_atom": 1.2, "centre_eV": -4.34, "lower_mark_eV": -7.9, "upper_mark_eV": -1.6}, "C 2p": {"electrons_per_atom": 2.2, "centre_eV": -5.7, "lower_mark_eV": -9.8, "upper_mark_eV": -2.0}, "O 2p": {"electrons_per_atom": 4.7, "centre_eV": -3.83, "lower_mark_eV": -7.6, "upper_mark_eV": -1.2}, "N 2p": {"electrons_per_atom": 3.3, "centre_eV": -4.7, "lower_mark_eV": -9.5, "upper_mark_eV": -0.8}, "H 1s": {"electrons_per_atom": 0.5, "centre_eV": -6.75, "lower_mark_eV": -9.4, "upper_mark_eV": -3.9}}, "shares_within_0.3_eV_of_the_valence_band_top_percent": {"O 2p": 41, "N 2p": 41, "C 2p": 16, "Tb 5d": 1, "the rest": 2}, "shares_within_0.3_eV_of_the_conduction_band_bottom_percent": {"C 2p": 66, "N 2p": 24, "O 2p": 5, "Tb 5d": 1, "the rest": 4}, "shares_of_the_highest_filled_state_percent": {"N 2p": 42, "O 2p": 41, "C 2p": 15, "the rest": 1}, "shares_of_the_lowest_empty_state_percent": {"C 2p": 70, "N 2p": 20, "O 2p": 4, "Tb 5d": 1, "the rest": 5}}, "ground_state": {"method": "r²SCAN+rVV10", "program": "our DFT code", "energy_above_hull_meV_per_atom": 175, "magnetic_order_without_4f_moments": "none"}, "run_times": {"this_property": ["Our DFT code, r²SCAN+rVV10 single point with density of states (52 atoms, 48 k-points, 432-point k-mesh for the density of states): 2.9 min on 16 vCPUs (AMD EPYC)."]}}